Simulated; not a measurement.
{"formula": "LaAu3In", "space_group": "Cmcm", "property": "plasma frequency and Fermi velocity", "method": {"name": "r²SCAN", "program": "The DFT code and BoltzTraP2 26.3.1", "known_error": "In our tests on 28 metals, its plasma frequencies missed the measured ones by 13% in the median and were mostly too high, most of all in the magnets Fe and FeSn, at 1.7 and 2.6 times the measured."}, "notes": ["BoltzTraP2 interpolated the bands from 1152 irreducible k-points. The sums over the Fermi surface are at 300 K, without spin–orbit coupling. The plasma frequency is Drude's, unscreened. All electrons are taken to have one mean free path λ, which isn't calculated. Correlations that make electrons heavier are left out."], "values": {"plasma_frequency_eV": 4.68, "rms_fermi_velocity_1e5_m_per_s": 6.38, "resistivity_times_mean_free_path_1e-16_ohm_m2": 15.3, "lowest_plasma_frequency_eV": 4.36, "highest_plasma_frequency_eV": 5.21, "resistivity_times_mean_free_path_along_best_axis_1e-16_ohm_m2": 12.2, "resistivity_times_mean_free_path_along_worst_axis_1e-16_ohm_m2": 17.6}, "structure": {"cell": {"a": 3.811, "b": 27.567, "c": 4.422}, "sites": [["La", "4c", 0, 0.0788, 0.25], ["Au", "4c", 0, 0.3715, 0.25], ["Au", "4c", 0, 0.4709, 0.25], ["Au", "4c", 0, 0.6921, 0.25], ["In", "4c", 0, 0.7918, 0.25]], "relaxed_in": "r²SCAN", "starting_structure": "a calculated one from the Alexandria database"}, "ground_state": {"method": "r²SCAN", "program": "dft", "energy_above_hull_meV_per_atom": 57, "magnetic_order": "none"}, "notes_on_the_results": {"notes": ["The plasma frequency is 5.21 eV along c, 4.41 along a and 4.36 along b, with a root mean square of 4.68. On their own k-mesh, these sums have 0.48 states per eV and atom at the Fermi level.", "The resistivity times λ is 12.2 × 10⁻¹⁶ Ω m² along c, 17.5 along a and 17.6 along b, with a harmonic mean of 15.3."]}, "run_times": {"this_property": ["r²SCAN single point with band energies, 8 runs (10 atoms, 200 k-points): from 12 s (bands at 85 k-points) to 29 s (bands at 576 k-points) on 16 vCPUs (AMD EPYC), summing to 3.0 min.", "BoltzTraP2, band interpolation and Boltzmann transport, 4 runs (10 atoms): from 8 s (10 bands, 85 irreducible k-points) to 14 s (11 bands, 1,152 irreducible k-points) on 4 vCPUs (Intel Xeon), summing to 39 s.", "Together these used 50 vCPU-minutes."]}}